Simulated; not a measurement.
{"formula": "TlBa2YF8", "space_group": "I-4m2", "property": "band gap", "method": {"name": "HSE06, without phonons or spin–orbit coupling, but for the values that name the coupling", "program": "dft", "known_error": "In our tests on ten halides of Tl or Pb, HSE06 without spin–orbit coupling missed the measured gap by 0.3 eV on average, either way."}, "notes": ["The change that spin–orbit coupling makes to the gap is from HSE06 made self-consistent with it.", "In our tests on five halides of Tl or Pb, HSE06's gap with the coupling was 0.4 to 1.0 eV narrower than the measured one.", "Coordinates of k are in the reciprocal axes of the conventional cell."], "values": {"band_gap_eV": 5.82, "gap_type": "indirect", "valence_top_at": "zone-boundary point k = (0.5, 0.5, 0.5)", "conduction_bottom_at": "zone-boundary point k = (0.5, 0, 0.5)", "least_direct_gap_eV": 6.01, "least_direct_gap_at": "zone-boundary point k = (0.5, 0, 0.5)", "band_gap_with_spin_orbit_eV": 5.67, "least_direct_gap_with_spin_orbit_eV": 5.82}, "structure": {"cell": {"a": 5.955, "c": 12.199}, "sites": [["Tl", "2a", 0, 0, 0], ["Ba", "2b", 0, 0, 0.5], ["Ba", "2c", 0, 0.5, 0.25], ["Y", "2d", 0, 0.5, 0.75], ["F", "16j", 0.2184, 0.2673, 0.6408]], "relaxed_in": "r²SCAN", "starting_structure": "a calculated one from the Alexandria database"}, "ground_state": {"method": "r²SCAN", "program": "dft", "energy_above_hull_meV_per_atom": 61, "band_gap_eV": 4.97, "band_gap_with_spin_orbit_eV": 4.82, "magnetic_order": "none"}, "run_times": {"this_property": ["HSE06 single point with band energies, 2 runs (12 atoms, bands at 3 k-points): 12 s (16 k-points) and 23 s (32 k-points) on 16 vCPUs (Intel Xeon).", "HSE06+SOC single point with band energies (12 atoms, 16 k-points, bands at 3 k-points): 2.0 min on 16 vCPUs (Intel Xeon).", "Together these used 42 vCPU-minutes."]}}